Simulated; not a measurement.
{"formula": "V3CrMn4", "space_group": "P4/mmm", "property": "surface energy and work function", "of": {"face": "(0 0 1)", "terminations": ["Cr, with Mn at 1.55 Å beneath it as cut", "Mn, with V at 1.47 Å, Mn at 2.98 Å, V at 4.48 Å, Mn at 5.97 Å and V at 7.48 Å beneath it as cut"]}, "method": {"name": "r²SCAN on a slab", "program": "dft", "known_error": "In our r²SCAN tests on four faces of Fe and Ni, work functions were 0.25 to 1.0 eV too low, and Fe's mean surface energy matched measurement; other magnets' are untested."}, "notes": ["The slab was started in the crystal's magnetic order, and no other was tried at the face.", "The surface stress is rough: in our test on one face of a metal, it went from 0.8 to 1.9 N/m with the mesh and the thickness.", "The moments are sizes, for each element's outermost atoms, however deep those lie. Each is within a sphere whose radius is about 0.4 of its atom's shortest bond, so a change in that bond at the face changes the value by that alone.", "The cut breaks 44.4 Cr–Mn (2.63 Å) and 11.1 V–Cr (3.02 Å) bonds per nm², for the two new faces together.", "The slab's two sides differ, so its energy and stress are their means, and any pair of numbers is in the order of the terminations.", "The slab is bare and stoichiometric. A learned potential (PET-OMat) chose its cut and starting positions, from which r²SCAN relaxed it, with its middle held. A reconstruction may have been missed, and no other thickness was tried.", "The remaining notes are on the crystal's structure and ground state.", "r²SCAN can give a metal moments that are too large, or that the real one lacks, and can choose the wrong order.", "r²SCAN's large moments on V or Mn made several metals' volumes over 5% too large in our tests."], "structure": {"cell": {"a": 3.001, "c": 12.053}, "sites": [["V", "1a", 0, 0, 0], ["V", "2g", 0, 0, 0.2496], ["Cr", "1b", 0, 0, 0.5], ["Mn", "2h", 0.5, 0.5, 0.1239], ["Mn", "2h", 0.5, 0.5, 0.3713]], "relaxed_in": "r²SCAN", "starting_structure": "a calculated one from the Alexandria database", "slab": {"atoms": 8, "thickness_A": 12.1, "surface_cell": {"a": 3.0, "b": 3.0, "gamma": 90.0}}}, "values": {"mean_surface_energy_J_per_m2": 1.95, "work_function_eV": [3.67, 3.86], "mean_tensile_surface_stress_averaged_over_directions_N_per_m": 0.6, "outer_atoms_move_out_from_slab_middle_A": [{"Cr": -0.03}, {"Mn": 0.02}], "moment_within_spheres_of_topmost_atoms_μB": [{"Cr": 3.63, "Mn": 3.16, "V": 2.03}, {"Cr": 3.63, "Mn": 3.73, "V": 2.18}], "their_moment_within_spheres_in_the_crystal_μB": [{"Cr": 2.97, "Mn": 3.18, "V": 2.08}, {"Cr": 2.97, "Mn": 3.18, "V": 2.08}]}, "ground_state": {"method": "r²SCAN", "program": "dft", "energy_above_hull_meV_per_atom": 0, "magnetic_order": "ferrimagnetic"}, "run_times": {"this_property": ["The learned potential PET-OMat, first guess at the structure, which DFT may not use (8 atoms): 8 s on 4 vCPUs (Intel Xeon).", "The learned potential PET-OMat, screening and relaxations of candidate slabs, 3 runs (at most 96 atoms): from 26 s (1 face) to 3.5 min (15 faces) on 16 vCPUs (AMD EPYC), summing to 4.8 min.", "r²SCAN relaxation in a fixed cell, 3 runs (spin-polarised, cell with vacuum): from 25 s (8 atoms, 144 k-points, 4 steps) to 2.7 min (32 atoms, 36 k-points, 5 steps) on 16 vCPUs (Intel Xeon), summing to 4.6 min.", "r²SCAN single point, 5 runs (spin-polarised): from 24 s (8 atoms, 1,944 k-points) to 2.6 min (40 atoms, 65 k-points, cell with vacuum) on 16 vCPUs (Intel Xeon), summing to 7.2 min.", "r²SCAN single point (8 atoms, 324 k-points, spin-polarised, cell with vacuum): 88 s on 4 vCPUs (Intel Xeon).", "Together these used 4.5 vCPU-hours.", "These runs were for 3 cuts of its faces together."]}}